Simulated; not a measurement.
{"formula": "Ba2NdSbO6", "space_group": "Fm-3m", "property": "relaxed structure and formation energy", "method": {"name": "r²SCAN", "program": "our DFT code", "known_error": "On compounds of trivalent lanthanides with 4f in the core in our tests, it missed measured volumes by 1.5% and five formation enthalpies by 0.1 eV per atom on average. Its competing phases and elements may have used one too. Put on one zero, their energies agreed within 0.13 meV per atom in nine of ten, but about one magnetic run in fifty ended in another state."}, "notes": ["A learned potential took the relaxation's first steps, and DFT finished it. No distortion of lower symmetry was looked for, except any that an order of spins or orbitals brings, so the crystal may be unstable against one.", "The values with spin–orbit coupling rest on a further run, with no atom moved. All the others leave it out.", "The hull is built from a list of measured and predicted phases of these elements, in the same method. Most of those were relaxed by a learned potential and then loosely by DFT, which in a few left the potential's cell as it was.", "The formation energy is relative to bcc Ba, double hcp Nd, rhombohedral Sb and O₂ molecules.", "Nd is calculated as trivalent, with its 4f electrons held in the core, so their moment and levels are left out. Its PAW file is pslibrary's, regenerated with an added f projector that was set by agreement with VASP.", "Holding 4f in the core leaves false steps in formation energy from one lanthanide to the next. In our tests against measurement, and relative to La₂O₃, the sesquioxides in plain r²SCAN are bound too weakly by 0.4 eV for each Pr, 0.25 for Nd and 0.1 for Sm, and too strongly by up to 0.1 for Tb to Er and 0.2 for Tm. Gd's and Lu's, with 4f in the valence, are 0.15 and 0.2 too weak on that scale. The steps are smaller in alloys. The energy above the hull mostly cancels these steps. A frozen 4f shell overstates the lanthanides' contraction. In our r²SCAN tests against measured cells, insulators' volumes were typically 2% too large with Pr or Nd and 1 to 2% too small with Dy to Tm, against 0.5% too large with Y, La or Lu.", "The gap in r²SCAN is usually too narrow, but the 4f levels that are left out, above all Pr's and Tb's, can really lie inside a wide gap, and make the real one narrower still.", "Its values with spin–orbit coupling are our DFT code's without it, plus the changes that VASP finds in r²SCAN, since our DFT code can't add it with our PAW files that hold 4f electrons in the core."], "structure": {"cell": {"a": 8.6}, "sites": [["Ba", "8c", 0.25, 0.25, 0.25], ["Nd", "4a", 0, 0, 0], ["Sb", "4b", 0.5, 0.5, 0.5], ["O", "24e", 0.2688, 0, 0]], "relaxed_in": "r²SCAN", "before_relaxation": {"source": "a calculated one from the Materials Project", "space_group": "Fm-3m", "cell": {"a": 8.679}, "sites": [["Ba", "8c", 0.25, 0.25, 0.25], ["Nd", "4a", 0, 0, 0], ["Sb", "4b", 0.5, 0.5, 0.5], ["O", "24e", 0.2676, 0, 0]]}}, "values": {"formation_energy_eV_per_atom": -2.851, "energy_above_hull_meV_per_atom": 5, "band_gap_eV": 4.81, "gap_is_direct": true, "least_direct_gap_eV": 4.81, "density_g_per_cm3": 6.65, "volume_Å3_per_atom": 15.9, "magnetic_order_without_4f_moments": "none", "formation_energy_with_spin_orbit_eV_per_atom": -2.844, "band_gap_with_spin_orbit_eV": 4.8, "least_direct_gap_with_spin_orbit_eV": 4.8, "dimensions_of_bonding": 3, "is_polar": false, "nearest_neighbours_Å": {"Sb–O": 1.99, "Nd–O": 2.31, "Ba–O": 3.04}, "neighbours": {"Ba": "12 O at 3.04 Å [BaO₁₂ cuboctahedron]", "Nd": "6 O at 2.31 Å [NdO₆ octahedron]", "Sb": "6 O at 1.99 Å [SbO₆ octahedron]", "O": "1 Sb at 1.99 Å, 1 Nd at 2.31 Å and 4 Ba at 3.04 Å"}, "shortest_distances_of_other_pairs_Å": {"Ba–Nd": 3.72, "Ba–Sb": 3.72}, "lowest_mixture_of_other_formulas": [{"formula": "Ba4Sb2O9", "space_group": "P6_3/m", "share_of_atoms": 0.75, "formation_energy_eV_per_atom": -2.485, "structure_is_by_analogy": true}, {"formula": "Nd2O3", "space_group": "Ia-3", "share_of_atoms": 0.25, "formation_energy_eV_per_atom": -3.616, "structure_is_from": "the Materials Project"}], "energy_above_that_mixture_meV_per_atom": -84}, "measured": ["Measured: volume 15.59 Å³/atom (diffraction)."], "notes_on_the_results": {"notes": ["Through its 12 O, Ba shares faces with 6 Ba, 4 Nd and 4 Sb, and corners with 12 Ba. Through its 6 O, Nd shares faces with 8 Ba, and corners with 6 Sb. Through its 6 O, Sb shares faces with 8 Ba, and corners with 6 Nd.", "The crystal lies 5 meV per atom above another structure of this formula, one from the Materials Project in space group R-3. That structure has a formation energy of −2.856 eV per atom and 15.8 Å³ per atom, and is listed with 10 atoms in its primitive cell. On its own mesh of k-points, that structure's gap is 4.8 eV in r²SCAN. The Materials Project or the COD lists a sample in that space group.", "The relaxed crystal is itself among the listed phases, one from the Materials Project, and the Materials Project or the COD lists a sample in its space group.", "No moments survive from a start with parallel spins.", "The band gap is direct, at Γ.", "In VASP's r²SCAN, the gap with spin–orbit coupling is 4.79 eV, against 4.79 eV without it."]}, "run_times": {"relaxation_and_ground_state": ["The learned potential PET-OMat, first guess at the structure, which DFT may not use (10 atoms): 10 s on 4 vCPUs (AMD EPYC).", "Our DFT code, r²SCAN single point, 2 runs (10 atoms): 8 s (6×6×6 k-mesh) and 14 s (4×4×4 k-mesh, spin-polarised) on 4 vCPUs (AMD EPYC).", "Our DFT code, r²SCAN relaxation (10 atoms, 4×4×4 k-mesh, 5 steps): 12 s on 4 vCPUs (AMD EPYC).", "Our DFT code, r²SCAN single point with band energies, 2 runs (10 atoms, 4×4×4 k-mesh): 12 s (bands at 2 k-points) and 25 s (bands at 32 k-points) on 4 vCPUs (AMD EPYC)."]}}